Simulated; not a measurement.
{"material": "amorphous Hf₀.₆Sc₀.₄O₁.₃₁N₀.₃₃ on 4H-SiC", "family": "amorphous insulators on GaN and silicon carbide", "design": {"channel": "4H-SiC", "host": "Hf", "guest": "Sc", "share": 0.4, "nitrogen": 0.2}, "what": "one cell of amorphous Hf₀.₆Sc₀.₄O₁.₃₁N₀.₃₃", "formula": "Hf24Sc16N14O51", "method": "Quenched from the melt with the learned potential PET-MAD, which also gave the vibrations, and relaxed with its cell in r²SCAN (our DFT code). The gap with vibrations is from one snapshot, so its difference from the gap at rest is noisy. A gap is at Γ. It passes over one filled level for every 20 anions, and up to as many empty ones that are spread over fewer than ten atoms. The optical permittivity is from r²SCAN in VASP.", "check_against_measurements": {"summary": "Barriers for holes were compared with 18 photoemission values from three groups, mostly of simple oxides on GaN. A change of insulator within one group's values was 0.63 eV off, against 1.03 eV for predicting no change, but among the metal oxides alone it was hardly better than predicting no change. Barriers for electrons failed the same check (1.6 eV off, no better than no change), and oxynitrides, the interface's own dipole and the other properties are unchecked.", "properties": {"barrier for holes": {"bar": "missed, with an error in a change of 0.63 eV, where 0.5 was allowed and predicting no change gives 1.03", "least_change_taken_as_resolved": "0.65 eV"}}, "failed": {"barrier for electrons": "an error in a change of 1.63 eV, against a bar of 0.50 and 1.60 for predicting no change"}}, "known_limit": "Against 12 measured cases on GaN and SiC, ten of this method's conduction edges were within about 0.8 eV, as often high as low. MgO's was about 3 eV too low, and that of an oxide of Al and Ti 1.5 eV too high. So a change in the barrier for electrons between insulators was no better than predicting none.", "caveats": ["By our own rule, a cell is partly crystallised if its cations' strongest Bragg peak is over half a perfect crystal's. Glassy ones have 0.15 to 0.4 of it, and some lie between.", "The hybrid's gaps of these glasses can miss those of real films by about 2 eV either way. Silica's is 9.9 eV against a measured 8.9 (Afanas'ev and Stesmans, 2000), and MgO's barriers on GaN are 2.3 eV for holes and 0.1 for electrons, against a measured 1.2 and 2.8 (Supardan and colleagues, 2019)."], "quench_ps": 14.4, "partly_crystallised": false, "density_g_cm3": 7.078, "optical_permittivity_zz": 4.597, "gap_ev": {"r2scan": 3.602, "hse06": 4.536, "dielectric_dependent_pbe0": 5.012, "dielectric_dependent_pbe0_with_vibrations": 4.847}, "cations": {"Hf": {"anions_around": 5.958, "median_bond_angstrom": 2.118}, "Sc": {"anions_around": 5.5, "median_bond_angstrom": 2.104}}, "largest_force_left_ev_angstrom": 0.037, "structure_from_learned_potential": {"lattice_angstrom": [[11.209, 0.0, 0.0], [0.0, 11.209, 0.0], [0.0, 0.0, 11.209]], "sites_fractional": [["O", 0.34, 0.1447, 0.0497], ["Hf", 0.1216, 0.1612, 0.4663], ["Hf", 0.1466, 0.2689, 0.7296], ["Sc", 0.1334, 0.6821, 0.0356], ["Hf", 0.2206, 0.8671, 0.5687], ["O", 0.2561, 0.1981, 0.8514], ["N", 0.7773, 0.6707, 0.1257], ["Hf", 0.6404, 0.2053, 0.3921], ["O", 0.1656, 0.2672, 0.1593], ["O", 0.5759, 0.8565, 0.1122], ["Hf", 0.8449, 0.275, 0.6162], ["O", 0.9266, 0.9061, 0.217], ["O", 0.7329, 0.5976, 0.3982], ["Hf", 0.8271, 0.7362, 0.933], ["O", 0.3359, 0.8019, 0.4082], ["O", 0.3911, 0.0018, 0.238], ["O", 0.956, 0.151, 0.067], ["O", 0.5437, 0.8035, 0.5489], ["O", 0.7143, 0.1558, 0.555], ["Hf", 0.6235, 0.5955, 0.2316], ["N", 0.4877, 0.1953, 0.7094], ["O", 0.0816, 0.6862, 0.539], ["Hf", 0.4058, 0.143, 0.5506], ["O", 0.0364, 0.0827, 0.8778], ["O", 0.3464, 0.9827, 0.5937], ["N", 0.7069, 0.4364, 0.222], ["O", 0.1305, 0.7791, 0.2882], ["Sc", 0.8993, 0.2397, 0.9055], ["O", 0.6482, 0.8212, 0.3351], ["O", 0.5197, 0.2297, 0.2351], ["O", 0.9062, 0.3825, 0.7814], ["Hf", 0.3995, 0.4453, 0.4065], ["Sc", 0.3141, 0.5646, 0.751], ["Sc", 0.4197, 0.6821, 0.5157], ["N", 0.1524, 0.4523, 0.6955], ["O", 0.7317, 0.151, 0.2289], ["O", 0.1365, 0.9753, 0.4467], ["O", 0.4296, 0.4209, 0.8079], ["Sc", 0.5184, 0.3695, 0.6507], ["O", 0.0746, 0.3211, 0.9124], ["Hf", 0.1518, 0.1697, 0.009], ["Sc", 0.9692, 0.9616, 0.0367], ["O", 0.4601, 0.6506, 0.8437], ["N", 0.5057, 0.3066, 0.4723], ["N", 0.5237, 0.5825, 0.078], ["O", 0.9293, 0.6333, 0.7865], ["Sc", 0.0872, 0.9615, 0.2723], ["Hf", 0.7103, 0.7442, 0.4927], ["O", 0.5349, 0.0618, 0.4361], ["Sc", 0.7516, 0.8463, 0.1826], ["Hf", 0.0434, 0.4952, 0.8485], ["Hf", 0.0807, 0.4999, 0.5279], ["N", 0.1499, 0.9975, 0.0949], ["O", 0.6468, 0.7648, 0.9036], ["Hf", 0.8437, 0.4566, 0.3704], ["Sc", 0.989, 0.7305, 0.381], ["O", 0.6954, 0.668, 0.6635], ["Hf", 0.3464, 0.1983, 0.2275], ["O", 0.9462, 0.3911, 0.2116], ["O", 0.5963, 0.1288, 0.9687], ["Sc", 0.795, 0.5195, 0.7126], ["Sc", 0.9012, 0.2109, 0.2259], ["O", 0.3198, 0.3741, 0.2656], ["N", 0.8182, 0.1513, 0.7691], ["O", 0.6098, 0.946, 0.766], ["Sc", 0.6499, 0.1071, 0.7155], ["Hf", 0.9567, 0.0282, 0.7352], ["O", 0.523, 0.345, 0.9993], ["N", 0.4623, 0.6003, 0.3395], ["Hf", 0.6381, 0.2473, 0.0979], ["O", 0.2889, 0.156, 0.3894], ["O", 0.9853, 0.5501, 0.0128], ["Hf", 0.3265, 0.9524, 0.0823], ["Hf", 0.2856, 0.681, 0.2703], ["Sc", 0.6185, 0.9511, 0.9507], ["Hf", 0.4729, 0.7425, 0.0134], ["Hf", 0.557, 0.5038, 0.9244], ["Hf", 0.9624, 0.7709, 0.6603], ["O", 0.8157, 0.2843, 0.4116], ["O", 0.1894, 0.6022, 0.8867], ["N", 0.015, 0.1798, 0.6232], ["O", 0.7923, 0.9104, 0.0134], ["Hf", 0.8285, 0.4891, 0.0834], ["O", 0.0193, 0.1276, 0.3231], ["N", 0.0823, 0.9008, 0.6786], ["Sc", 0.4326, 0.2275, 0.8847], ["N", 0.9005, 0.4613, 0.5565], ["N", 0.3122, 0.7647, 0.1057], ["O", 0.1821, 0.5668, 0.1682], ["O", 0.431, 0.9136, 0.9387], ["Hf", 0.1342, 0.4204, 0.2573], ["O", 0.9979, 0.79, 0.9871], ["O", 0.7402, 0.5395, 0.912], ["O", 0.6909, 0.3804, 0.6778], ["O", 0.4125, 0.5124, 0.5841], ["Sc", 0.4877, 0.9092, 0.3652], ["O", 0.0998, 0.3445, 0.4222], ["O", 0.8652, 0.8681, 0.7841], ["Sc", 0.5669, 0.779, 0.7403], ["O", 0.7863, 0.3196, 0.0205], ["O", 0.2316, 0.5379, 0.4036], ["O", 0.3101, 0.7214, 0.6502], ["O", 0.9979, 0.5555, 0.3516], ["O", 0.2522, 0.2304, 0.595], ["N", 0.8737, 0.8087, 0.5053]]}, "structure_after_r2scan": {"lattice_angstrom": [[11.192, 0.015, 0.099], [0.015, 11.26, 0.248], [0.099, 0.248, 11.204]], "sites_fractional": [["O", 0.3422, 0.1475, 0.0519], ["Hf", 0.1194, 0.162, 0.4669], ["Hf", 0.1406, 0.267, 0.7307], ["Sc", 0.1396, 0.6824, 0.0276], ["Hf", 0.2205, 0.8648, 0.5648], ["O", 0.2534, 0.2044, 0.855], ["N", 0.7775, 0.668, 0.1225], ["Hf", 0.6419, 0.211, 0.3938], ["O", 0.1679, 0.2695, 0.1605], ["O", 0.5763, 0.8416, 0.1071], ["Hf", 0.8445, 0.2751, 0.6159], ["O", 0.9284, 0.8929, 0.2215], ["O", 0.7406, 0.6102, 0.3869], ["Hf", 0.8364, 0.7328, 0.935], ["O", 0.335, 0.7991, 0.4091], ["O", 0.3914, 0.0028, 0.2432], ["O", 0.9595, 0.1461, 0.0718], ["O", 0.5415, 0.8015, 0.5502], ["O", 0.7115, 0.1621, 0.5607], ["Hf", 0.6196, 0.5933, 0.2272], ["N", 0.4825, 0.1956, 0.7131], ["O", 0.0725, 0.6857, 0.5355], ["Hf", 0.405, 0.1448, 0.5544], ["O", 0.0387, 0.0859, 0.8775], ["O", 0.3499, 0.9774, 0.5843], ["N", 0.7061, 0.4375, 0.2291], ["O", 0.1329, 0.7846, 0.2965], ["Sc", 0.8975, 0.2364, 0.9083], ["O", 0.6429, 0.8389, 0.3355], ["O", 0.5199, 0.2305, 0.2357], ["O", 0.9092, 0.379, 0.7812], ["Hf", 0.3959, 0.4452, 0.4066], ["Sc", 0.3132, 0.5587, 0.749], ["Sc", 0.4202, 0.6793, 0.5159], ["N", 0.1506, 0.4505, 0.6939], ["O", 0.7328, 0.1501, 0.2354], ["O", 0.1447, 0.9809, 0.4431], ["O", 0.4304, 0.4192, 0.8102], ["Sc", 0.5195, 0.3689, 0.6505], ["O", 0.0708, 0.3228, 0.9191], ["Hf", 0.1518, 0.1725, 0.0144], ["Sc", 0.9737, 0.9579, 0.0429], ["O", 0.4634, 0.6516, 0.839], ["N", 0.5051, 0.309, 0.4738], ["N", 0.5227, 0.5784, 0.0745], ["O", 0.9308, 0.6309, 0.78], ["Sc", 0.0846, 0.9656, 0.277], ["Hf", 0.7089, 0.7483, 0.4844], ["O", 0.5374, 0.069, 0.4428], ["Sc", 0.7495, 0.8411, 0.1812], ["Hf", 0.0431, 0.4934, 0.8486], ["Hf", 0.0783, 0.5031, 0.5263], ["N", 0.1536, 0.9978, 0.0996], ["O", 0.6544, 0.7613, 0.9011], ["Hf", 0.8444, 0.4607, 0.3693], ["Sc", 0.9805, 0.7322, 0.3702], ["O", 0.7026, 0.6676, 0.6575], ["Hf", 0.3465, 0.2025, 0.2283], ["O", 0.9479, 0.3953, 0.2097], ["O", 0.6006, 0.1209, 0.9677], ["Sc", 0.7968, 0.5168, 0.7122], ["Sc", 0.8999, 0.2155, 0.2248], ["O", 0.3211, 0.3785, 0.2634], ["N", 0.8183, 0.1491, 0.7744], ["O", 0.6125, 0.9457, 0.7628], ["Sc", 0.6483, 0.111, 0.7227], ["Hf", 0.9577, 0.0262, 0.7407], ["O", 0.5292, 0.3402, 0.9995], ["N", 0.4616, 0.6012, 0.3401], ["Hf", 0.6376, 0.2322, 0.0953], ["O", 0.2918, 0.1642, 0.3936], ["O", 0.9757, 0.5608, 0.0049], ["Hf", 0.3325, 0.9554, 0.0869], ["Hf", 0.2817, 0.6847, 0.2719], ["Sc", 0.624, 0.9432, 0.9475], ["Hf", 0.4691, 0.7396, 0.0071], ["Hf", 0.5571, 0.5013, 0.9234], ["Hf", 0.9545, 0.7736, 0.6518], ["O", 0.8176, 0.2873, 0.4128], ["O", 0.1919, 0.5928, 0.886], ["N", 0.0125, 0.1789, 0.6235], ["O", 0.7973, 0.9088, 0.0143], ["Hf", 0.8254, 0.4857, 0.0833], ["O", 0.0165, 0.1298, 0.3254], ["N", 0.0768, 0.9004, 0.67], ["Sc", 0.4293, 0.2316, 0.8865], ["N", 0.8971, 0.4608, 0.5548], ["N", 0.3094, 0.7661, 0.1026], ["O", 0.177, 0.574, 0.1691], ["O", 0.4346, 0.9163, 0.941], ["Hf", 0.135, 0.4216, 0.2568], ["O", 0.0056, 0.7946, 0.9816], ["O", 0.7395, 0.5305, 0.9123], ["O", 0.6901, 0.3794, 0.6849], ["O", 0.4094, 0.5083, 0.5832], ["Sc", 0.4833, 0.918, 0.3822], ["O", 0.0982, 0.3456, 0.4226], ["O", 0.8639, 0.8649, 0.7822], ["Sc", 0.5788, 0.778, 0.7379], ["O", 0.7899, 0.3117, 0.0323], ["O", 0.2292, 0.5374, 0.4018], ["O", 0.3029, 0.7139, 0.6463], ["O", 0.999, 0.5566, 0.3487], ["O", 0.2478, 0.2256, 0.5992], ["N", 0.8701, 0.8148, 0.495]]}, "run_times": ["r²SCAN and HSE06 on the channel's crystal in our DFT code (8 atoms): 8 s on 16 vCPUs (Intel Xeon).", "melt, quench and vibrations of the glass with PET-MAD, 6 runs (105 atoms): 1,985 to 2,296 s each on 4 vCPUs (AMD EPYC).", "r²SCAN relaxation of the glass in our DFT code, 6 runs (105 atoms): 165 to 854 s each on 16 vCPUs (AMD EPYC, Intel Xeon).", "levels of the glass in our DFT code, once with HSE06 and twice with dielectric-dependent PBE0, 6 runs (105 atoms): 443 to 799 s each on 16 vCPUs (AMD EPYC, Intel Xeon).", "melt and quench of the insulator on the channel with PET-MAD, 10 runs (279 atoms): 858 to 1,292 s each on 16 vCPUs (AMD EPYC, Intel Xeon).", "r²SCAN relaxation of the stack in our DFT code, 10 runs (375 atoms): 263 to 704 s each on 16 vCPUs (AMD EPYC, Intel Xeon)."]}